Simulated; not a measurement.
{"formula": "Mg3Ni2AuIn3", "space_group": "P-62m", "property": "Mössbauer parameters", "of": {"nucleus": "197Au"}, "method": {"name": "r²SCAN", "program": "dft", "known_error": "Those of linear gold(I) were 11 to 38% too small, and those of square-planar gold(III) up to 1.9 mm/s off, most of all where the measured one is near zero."}, "notes": ["Spin–orbit coupling is left out, which can move the gradients at and beside Au and In. In our tests it moved some heavy elements' by next to nothing, and Bi's in Bi₂Se₃ by over half.", "The line was fitted to shifts from −1.47 to +2.45 mm/s, so one outside that range may be further off."], "values": {"sites": {"Au": {"isomer_shift_mm_per_s": null, "quadrupole_splitting_mm_per_s": 1.85, "Vzz_1e21_V_per_m2": 17.5, "asymmetry": 0, "Vzz_axis": "along c"}}}, "structure": {"cell": {"a": 7.555, "c": 3.216}, "sites": [["Mg", "3f", 0.2854, 0, 0], ["Ni", "2c", "1/3", "2/3", 0], ["Au", "1b", 0, 0, 0.5], ["In", "3g", 0.6116, 0, 0.5]], "relaxed_in": "r²SCAN", "starting_structure": "a calculated one from the Alexandria database"}, "ground_state": {"method": "r²SCAN", "program": "dft", "energy_above_hull_meV_per_atom": 103, "magnetic_order": "none"}, "notes_on_the_results": {"notes": ["The parameters are for atoms at rest. Velocities are for the γ ray of 77.3 keV. The splitting has the sign of eQVzz, for the ground level's tabulated quadrupole moment Q of +547 mb (Stone, IAEA, INDC(NDS)-0833, 2021).", "At Au the isomer shift comes out as +5.25 mm/s.", "By Löwdin's projections in the DFT code, Au's d orbitals hold 9.75 electrons, and dxy + dx²−y² − (dxz + dyz)/2 − dz² is −0.04, with z along the axis of Vzz. These counts move charge from anions to cations, so they compare only between sites with like neighbours, and to about 0.03 electron. A positive imbalance makes Vzz more positive, but uneven p orbitals, which aren't counted, often outweigh it.", "The isomer shift is against a source in Pt, from the density at the nucleus by a straight line that is fitted to the measured shifts of 12 sites. It misses those by nearly a fifth of their range, so the shift isn't given as a value."]}, "run_times": {"this_property": ["r²SCAN single point with electric field gradients (9 atoms, 3,025 k-points): 2.5 min on 4 vCPUs (Intel Xeon).", "r²SCAN single point with electric field gradients on a coarser k-mesh as a check (9 atoms, 1,620 k-points): 37 s on 4 vCPUs (Intel Xeon).", "r²SCAN single point (9 atoms, 735 k-points): 52 s on 4 vCPUs (Intel Xeon).", "Together these used 16 vCPU-minutes."]}}